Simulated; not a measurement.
{"formula": "TiAu3Zn2", "space_group": "P4/mmm", "property": "a calculation that gave no result", "of": {"calculation": "magnetocrystalline anisotropy", "settings": {"functional": "r2SCAN", "self-consistent": false}}, "method": {"name": "magnetocrystalline anisotropy, for the crystal as relaxed in r²SCAN", "program": "dft"}, "notes": ["The remaining notes are on the crystal's structure and ground state.", "r²SCAN can give a metal moments that are too large, or that the real one lacks, and can choose the wrong order."], "caution": "The crystal's structure or ground state is in some doubt; see the notes after the results.", "structure": {"cell": {"a": 3.068, "c": 10.262}, "sites": [["Ti", "1a", 0, 0, 0], ["Au", "1d", 0.5, 0.5, 0.5], ["Au", "2h", 0.5, 0.5, 0.1759], ["Zn", "2g", 0, 0, 0.3377]], "relaxed_in": "r²SCAN", "starting_structure": "a calculated one from the Alexandria database"}, "ground_state": {"method": "r²SCAN", "program": "dft", "energy_above_hull_meV_per_atom": 18, "magnetic_order": "antiferromagnetic", "kind_of_order_is_decided_in_this_method": false}, "notes_on_the_results": {"notes": ["The anisotropy is not settled, since the spins' response to spin–orbit coupling could not be solved.", "The remaining notes are on the crystal's structure and ground state.", "The magnetic order is undecided, since the lowest states are too close to rank with confidence."]}, "run_times": {"this_calculation": ["r²SCAN single point with force-theorem magnetic anisotropy, stopped by an error (12 atoms, 196 k-points, spin-polarised): 33 s on 16 vCPUs (AMD EPYC)."]}}